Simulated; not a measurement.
{"fragment": "H", "formula": "H", "covered_by": "C6H6*, 3 in the cell, or 1.7 a nm²", "abbreviations": {"C6H6": "benzene, C6H6"}, "face": "C54-TiSi₂(111)", "about": "Part of a network of reactions for the thermal atomic layer deposition of TiSi2 on itself. The slab was cut from the crystal at rev-vdW-DF2's lattice (a = 4.805, b = 8.267, c = 8.541 Å), and is 6.9 Å thick, with its lowest 42% of atoms held and Si outermost. In rev-vdW-DF2 it had the lowest surface energy of 26 endings of 9 low-index faces that aren't polar, each in its smallest cell, at chemical potentials midway between those of the film's equilibria with its two neighbouring solids. In rev-vdW-DF2's tests of this slab with Cl, CO and an adatom, a finer k-mesh than the energies' moved an energy of adsorption by up to 0.01 eV (1.1%), a wider cell (where the site was the same) by 0.006 eV (0.5%), and more held layers by 0.04 eV (3.5%), where the percentages are of those energies' mean size. The film is taken to be this form of the crystal, though it may grow in another, or be amorphous.", "method": "Plane-wave PAW DFT in our DFT code. rev-vdW-DF2 made the structures and vibrations, from starts that learned potentials proposed, and r²SCAN+rVV10, optB88-vdW and RPBE are single points on those structures. optB88-vdW is close kin to rev-vdW-DF2, so their agreement shows little. RPBE has no dispersion, so it binds large fragments too weakly, to the slab and to each other. A star marks what is adsorbed. Energies are electronic, with no zero-point energy unless they say so. PET-MAD ran with D3 dispersion. The slab is Ti32Si64, with its lowest 40 atoms held, in a cell of 1.82 nm² by 25 Å, with a dipole correction. Its k-mesh is 2×2 shifted for structures and 2×2 shifted for energies, which are extrapolated from a Gaussian smearing of 0.2 eV. Each energy had a search for lower electronic states. rev-vdW-DF2's also tested for a magnet, and the other methods have spin only where it found one. In a bond or a structure the slab's atoms are marked (s) and the layer's (l), and z is from the slab's highest atom under the layer alone. Atoms count as bonded within 1.22 times the sum of their covalent radii plus 0.1 Å, and hollows of different stacking aren't told apart. Wavenumbers are with the slab held still, so by the reduced mass the stretch of a bond to one of its atoms is too low, by up to about half where that atom is much the lighter. The layer is held still too, so the stretch of a heavy atom's bond to one of its light atoms can be several times too low. The layer's copies are spectators, and whatever the equation names is added to them. Every structure has that same count, which stay whole on the slab but are arranged anew, and its energy is taken against the layer alone, as its own search arranged it, which needn't be the lowest way. What is added can squeeze the spectators into the rest of a small cell, which can cost more than on a wide face at this coverage. Only a metal atom that is added, bare or in a complex, may bond to spectators, and not if one of its ligands is their like. Any other bond to one counts as another species, and so as another step. Whether such a layer would form, or last at a process's temperature, isn't tested here.", "the_layer_alone_in_rev-vdW-DF2": {"copies_by_their_bonds": {"no bond to the slab": 3}}, "known_errors": ["Against 9 binding energies of H, O and small molecules on Ru, Rh and Ir, derived from measurements, the mean absolute error was 0.33 eV (29% of the mean size) in rev-vdW-DF2, 0.49 (43%) in r²SCAN+rVV10, 0.33 (29%) in optB88-vdW and 0.29 (25%) in RPBE. In rev-vdW-DF2, all of them were too strong. RPBE's error is mostly that of NH₃ and two alkanes, which it binds too weakly or not at all. In rev-vdW-DF2, 7 differences between them of over 0.2 eV (0.61 on average) were 25% off, and 100% had the right sign. So rev-vdW-DF2 missed our pass mark (0.2 eV and 25%, with differences under 50% off and 85% right in sign). Trends between faces are barely tested. No measured case had a halogen, a precursor or a large ligand, or was on Mo or a compound.", "That check is of clean faces. Among spectators only two values were checked, water's binding among O on Ru and CO's barrier to burning among O on Rh (with 0.44 of a layer, against the measured 0.5), and the mean absolute error was 0.18 eV (20% of the mean size) in rev-vdW-DF2, 0.33 (37%) in r²SCAN+rVV10, 0.18 (21%) in optB88-vdW and 0.27 (30%) in RPBE. These are too few for a pass.", "A lower arrangement may exist. A fragment that is no step's reactant has seldom had such a start.", "Of 161 random states and tops on covered faces, a search twice as long from another seed found one lower by over 0.1 eV for 29 (18%), by 1.12 eV at most, and only a higher one for 25. It found one for 1 of the 2 that had none.", "In 14 random cases with no spin in the narrower cells, VASP's r²SCAN+rVV10 gave the saddles' heights over their two ends within 0.008 eV of this program's on average (1.0% of their mean size), and 0.04 eV at worst."], "search": "The learned potential PET-MAD relaxed 72 starts, and then 32 changes to the lowest. Some were set aside, as it bonded to a spectator (8 starts). Another learned potential relaxed the lowest again. DFT relaxed 4 of the proposed structures.", "reaction": "0.5 H2(g) → H*", "its_energy_eV": {"covered": {"rev-vdW-DF2": -0.25, "r²SCAN+rVV10": -0.27, "optB88-vdW": -0.25, "RPBE": -0.19, "range": "0.08 eV, 33% of their mean size (0.02 eV without RPBE)", "signs": "agree"}, "clean": {"rev-vdW-DF2": -0.26, "r²SCAN+rVV10": -0.31, "optB88-vdW": -0.25, "RPBE": -0.13}}, "rise_from_the_clean_face_eV": {"rev-vdW-DF2": 0.01, "r²SCAN+rVV10": 0.04, "optB88-vdW": 0.0, "RPBE": -0.07, "range": "0.11 eV, of values near zero (0.04 eV without RPBE)", "signs": "differ, but only by RPBE's"}, "in_rev-vdW-DF2": {"bonded": "H to 1 Si and 1 Ti", "bonded_on_the_clean_face": "H to 1 Si and 1 Ti", "bonds_to_the_slab_Å": {"H1–Si(s)": [1.64], "H1–Ti(s)": [1.93]}, "bader_charge_e": -0.6, "work_function_eV": {"the_layer_alone": 4.35, "with_it": 4.35}, "wavenumbers_cm-1": "500 1003 1375", "to_the_nearest_spectators_Å": ["H1–H(l) 3.32", "H1–H(l) 4.31", "H1–H(l) 6.06"], "structure_Å": "H1 0.00 0.00 0.51; Ti(s) -0.41 1.18 -0.96; Si(s) 0.33 -1.13 -0.63; H(l) -1.88 0.06 3.25; H(l) -1.49 -2.54 3.66; H(l) 3.61 -4.31 2.77"}, "notes": ["Some of the clean face's values are from a cell of another width."], "run_times": ["a search for a fragment's layers with the learned potential PET-MAD (192 atoms): 5,663 s on 16 vCPUs (AMD EPYC).", "anneals by molecular dynamics, and relaxations with a learned potential, and not DFT (132 atoms): 143 s on one shared H100.", "relaxations with a learned potential, and not DFT, 2 runs (132 to 133 atoms): 2 to 3 s each on one shared H100.", "rev-vdW-DF2 relaxation of a slab in our DFT code, 8 runs (132 to 133 atoms): 192 to 464 s each on 16 vCPUs (AMD EPYC).", "rev-vdW-DF2 single point on a slab in our DFT code, with a search for lower electronic states, 3 runs (132 to 133 atoms): 32 to 344 s each on 16 vCPUs (AMD EPYC).", "a search for a fragment's poses with the learned potential PET-MAD (97 atoms): 95 s on 16 vCPUs (Intel Xeon).", "a search for a fragment's poses among spectators with the learned potential PET-MAD (133 atoms): 320 s on 16 vCPUs (AMD EPYC).", "r²SCAN+rVV10 single point on a slab in our DFT code, with a search for lower electronic states, 2 runs (132 to 133 atoms): 143 to 161 s each on 16 vCPUs (AMD EPYC, Intel Xeon).", "optB88-vdW single point on a slab in our DFT code, with a search for lower electronic states, 2 runs (132 to 133 atoms): 52 to 79 s each on 16 vCPUs (AMD EPYC, Intel Xeon).", "RPBE single point on a slab in our DFT code, with a search for lower electronic states, 2 runs (132 to 133 atoms): 31 to 50 s each on 16 vCPUs (AMD EPYC).", "rev-vdW-DF2 force constants of an adsorbate by finite differences in our DFT code (133 atoms): 303 s on 16 vCPUs (Intel Xeon)."]}